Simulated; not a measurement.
{"film": "amorphous In–Ga–Zn oxide (In:Ga:Zn = 2:3:1)", "defect": "an oxygen vacancy", "method": "Plane-wave PAW DFT in VASP 6.6.1, with the potentials In_d, Ga_d_GW, Zn, O and H, at 450 eV, in a periodic amorphous cell of about 72 metal atoms, made self-consistent at the one k-point (¼, ¼, ¼). Each run begins with a rough one in PBEsol, which in a charged cell gives a BRMIX warning, as it starts from neutral atoms. Every run is a single point at a structure that r²SCAN relaxed in our DFT code, in a cell that a learned potential had quenched. A defect's structure is a minimum from a search about one site. It needn't be the lowest there, nor its charge the stable one. The cell has one defect for about 100 O, and a uniform background cancels any charge. Its O are matched to the perfect film's by the least movement, which also names any vacant site, and a distance from the defect is from the nearest of that site and its H. r²SCAN and LAK are meta-GGAs, and HSE06 is a screened hybrid. A quadrupole coupling, as NMR sees it, is C_Q = eQV_zz/h, where V_zz is the largest principal value in size of the electric field gradient at the nucleus, with the atoms at rest and no spin. η is that tensor's asymmetry, from 0 to 1, and near 1 the sign of C_Q means little. Q is 2.85783 for ²H, −25.58 for ¹⁷O, 772 for ¹¹⁵In, 107 for ⁷¹Ga and 122 for ⁶⁷Zn, in mb (Pyykkö, Mol. Phys. 116, 1328, 2018), the last good to 8%. The cores are frozen, so their polarisation is left out. The atoms described are any H, any hydroxyl's O, the nearest metal to any H on metal and, where electrons are trapped, the nearby metal or pair of metals whose spheres gain most s electrons in r²SCAN. Beside an H, those must also match the metals that hold the electrons in our DFT code. If that leaves no O or no metal, the most changed one is added, which is that within 4 Å whose 1s level the defect moves most, up or down. In, Ga and Zn count as bonded to O within 2.65, 2.35 and 2.5 Å, and to H within 2.45, 2.2 and 2.25, and H to O within 1.3.", "film's_making": "The film is modelled by 8 cubic, periodic and stoichiometric cells of 174 atoms, with no surface and no hydrogen of their own. A learned potential cooled each from a melt, at 10 K/ps from 1,900 to 700 K, at no pressure. r²SCAN relaxed the cells to zero pressure, though a cube keeps a shear stress of about 1 GPa, and aged them: it put a vacancy (neutral, and +2) or a proton at each O, or a hydride beside each metal atom, relaxed, undid that and relaxed again, and kept any form that was over 0.04 eV lower with no O–O or metal–metal bond. A wider search can still find lower ones. A sputtered or ALD film isn't made so, and its structure may differ.", "known_errors": "Against PySCF's r²SCAN with all electrons in 11 small molecules, the gradients at In, Ga and Zn were on average 10 to 12% too small with the usual potentials, and 2 to 4% with semicore ones, which free the next s and p shells. With either they were about 4% too small at O, and 3% too large at H. In four cells of amorphous InGaZnO₄, semicore potentials raised In's by 10%, Ga's by 9% and Zn's by 4%. No value here is corrected for that. In five defects' cells with the usual potentials, a cutoff of 600 eV or four k-points moved an element's in r²SCAN by under 1% on average. No larger cell was tried, and no second code has repeated a film.", "lab_check": "Against seven measured couplings of Zn, Ga and O in crystalline oxides and hydroxides, r²SCAN's median miss was 20%, which misses our bar of 15%, LAK's 20% and HSE06's 18%. r²SCAN's were 20 to 26% too small at three Ga, 43% at the one Zn, and up to 17% too large at three O. With semicore potentials, which we tried afterwards, its median miss was 18%. We found none at In or H, or in a film.", "series": "Quadrupole couplings: oxygen vacancies in amorphous In–Ga–Zn oxide (In:Ga:Zn = 2:3:1)", "cell": {"name": "cell 8, site 164", "atoms_with_no_defect": "In24 Ga36 Zn12 O102", "side_Å": 12.92, "film's_density_g/cm³": 5.81}, "charge": "0", "metals_about_the_vacant_site_in_the_perfect_film": "In2Ga", "atoms_within_4_Å_of_the_defect_or_described_below,_by_their_numbers_in_this_cell,_xyz_in_Å": "the vacant site: 0.00 0.00 0.00; Ga 40: -0.58 0.99 0.89; O 147: 1.73 -1.58 -0.07; O 138: -2.31 0.42 0.43; In 13: 0.69 -1.13 2.02; O 87: -0.13 2.42 -0.55; In 0: 0.71 -1.40 -1.93; Zn 60: -2.51 -1.31 -0.45; Ga 39: 1.50 2.03 -1.45; O 130: 2.57 1.38 -0.08; O 74: -0.91 -2.45 1.41; O 140: -1.12 -2.43 -1.47; O 101: 1.53 0.63 -2.60; O 115: -0.45 2.10 2.39; Ga 31: 3.26 -0.40 0.13; O 121: 2.75 -0.32 2.00; O 152: -0.43 -0.67 -3.61; Ga 34: -0.89 -3.60 -0.01; O 100: -3.21 -0.71 -2.14", "about_this_form": ["In r²SCAN this form's highest filled level lies 0.3 to 0.7 eV under the conduction edge. "], "nuclei": [{"nucleus": "¹⁷O of atom 74", "is": "the most changed O within 4 Å", "neighbours_(and_how_many_O_each_metal_has)": "Ga at 1.83 Å (4 O), Zn at 1.89 Å (5 O), In at 2.16 Å (5 O)", "from_the_defect_Å": 2.97, "in_the_perfect_film": "Ga at 1.86 Å (4 O), Zn at 1.88 Å (4 O), In at 2.10 Å (6 O)", "moved_from_there_Å": 0.06, "in_the_perfect_film_in_r²SCAN": {"C_Q_MHz": 4.64, "η": 0.81}, "C_Q_MHz": {"r²SCAN": 4.4, "LAK": 4.13, "HSE06": 4.53}, "η": {"r²SCAN": 0.97, "LAK": 1.0, "HSE06": 0.97}}, {"nucleus": "⁷¹Ga of atom 40", "is": "a metal with a share of the trapped electrons", "neighbours": "O at 1.88, 1.88 and 2.07 Å; nearest metal In at 2.72 Å", "from_the_defect_Å": 1.45, "in_the_perfect_film": "O at 1.81, 1.83, 1.85 and 1.92 Å; nearest metal Ga at 3.14 Å", "moved_from_there_Å": 0.9, "s_electrons_gained_in_r²SCAN": 0.13, "in_the_perfect_film_in_r²SCAN": {"C_Q_MHz": 33.6, "η": 0.44}, "C_Q_MHz": {"r²SCAN": 22.6, "LAK": 23.7, "HSE06": 23.5}, "η": {"r²SCAN": 0.11, "LAK": 0.15, "HSE06": 0.12}}, {"nucleus": "¹¹⁵In of atom 13", "is": "a metal with a share of the trapped electrons", "neighbours": "O at 2.16, 2.21, 2.22, 2.30 and 2.38 Å; nearest metal Ga at 2.72 Å", "from_the_defect_Å": 2.41, "in_the_perfect_film": "O at 2.10, 2.16, 2.18, 2.21, 2.25 and 2.30 Å; nearest metal Ga at 3.13 Å", "moved_from_there_Å": 0.28, "s_electrons_gained_in_r²SCAN": 0.09, "in_the_perfect_film_in_r²SCAN": {"C_Q_MHz": -146, "η": 0.43}, "C_Q_MHz": {"r²SCAN": 242, "LAK": 246, "HSE06": 260}, "η": {"r²SCAN": 0.28, "LAK": 0.35, "HSE06": 0.32}}], "other_atoms_within_4_Å": {"columns": "the atom (and its neighbours), its distance from the defect in Å, C_Q in MHz in the perfect film in r²SCAN, the same here in r²SCAN, LAK and HSE06, and η here in r²SCAN", "rows": ["O 147 (In3Ga) 2.34 2.55 -3.46 -3.32 -3.62 0.71", "O 138 (Ga2Zn) 2.38 4.92 5.29 4.88 5.52 0.74", "O 87 (Ga3) 2.48 5.54 6.08 5.71 6.25 0.28", "In 0 (5 O, was 6 O) 2.49 83 144 143 154 0.79", "Zn 60 (4 O) 2.87 19.2 17.1 17.3 17.3 0.43", "Ga 39 (4 O) 2.91 -11.0 -10.2 -10.2 -10.6 0.76", "O 130 (Ga3) 2.92 5.40 5.21 4.92 5.42 0.20", "O 140 (In2GaZn) 3.05 -1.19 -2.06 -1.95 -2.19 0.50", "O 101 (InGa3) 3.08 -2.16 -2.38 -2.24 -2.48 0.82", "O 115 (In2Ga, was InGa2) 3.22 4.91 5.28 4.98 5.62 0.27", "Ga 31 (5 O) 3.28 21.6 21.3 21.6 21.8 0.07", "O 121 (In2GaZn) 3.42 -2.70 -3.04 -2.92 -3.20 0.39", "O 152 (InGa2) 3.70 4.73 4.78 4.32 5.07 0.31", "Ga 34 (4 O) 3.71 19.4 20.1 20.1 20.8 0.28", "O 100 (InGaZn) 3.92 4.32 4.74 4.27 5.00 0.15"]}, "run_times": ["r²SCAN ground state, with core levels and field gradients, in VASP, 2 runs (173 to 174 atoms): 685 to 689 s each on 16 vCPUs (AMD EPYC, Intel Xeon).", "LAK ground state, with core levels and field gradients, in VASP (173 atoms): 786 s on 16 vCPUs (AMD EPYC).", "HSE06 ground state, with core levels and field gradients, in VASP (173 atoms): 3,303 s on 16 vCPUs (Intel Xeon)."]}